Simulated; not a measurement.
{"formula": "CaIn2GaSn", "space_group": "Cmcm", "property": "electric field gradients and quadrupole couplings", "method": {"name": "r²SCAN", "program": "dft", "known_error": "In our tests on 74 crystals, 83 quadrupole couplings of various elements lay typically 10% from the measured ones, and within 25% four times in five, though small ones can be far off."}, "notes": ["The gradients are for atoms at rest. Vzz is the tensor's principal value of largest size. A coupling is the size of eQVzz/h, for the isotope's tabulated quadrupole moment Q (Stone, IAEA, INDC(NDS)-0833, 2021).", "Spin–orbit coupling is left out, which can move the gradients at and beside In and Sn. In our tests it moved some heavy elements' by next to nothing, and Bi's in Bi₂Se₃ by over half.", "The remaining notes are on the crystal's structure and ground state.", "r²SCAN puts grey tin, the reference for Sn, about 0.1 eV per atom too far below white tin, the metal (against the real difference in Mehl et al., arXiv:2010.07168). So a metal's formation energy can be about 0.1 eV too high for each Sn atom, as our fit to measured intermetallics also finds, with a wide scatter. That changes its energy above the hull only where elemental Sn is a competing phase."], "caution": "Some of these results are doubtful; see the notes after them.", "structure": {"cell": {"a": 4.885, "b": 15.868, "c": 6.39}, "sites": [["Ca", "4c", 0, 0.4032, 0.25], ["In", "8f", 0, 0.1979, 0.0069], ["Ga", "4c", 0, 0.6088, 0.25], ["Sn", "4a", 0, 0, 0]], "relaxed_in": "r²SCAN", "starting_structure": "a calculated one from the Alexandria database"}, "values": {"sites": {"Ca": {"Vzz_1e21_V_per_m2": -0.54, "asymmetry": 1.0, "isotope": "43Ca", "quadrupole_coupling_size_MHz": 0.536, "highest_NQR_line_MHz": 0.103}, "In": {"Vzz_1e21_V_per_m2": 6.32, "asymmetry": 0.11, "isotope": "115In", "quadrupole_coupling_size_MHz": 118, "highest_NQR_line_MHz": 19.6}, "Ga": {"Vzz_1e21_V_per_m2": -4.24, "asymmetry": 0.21, "Vzz_axis": "along c (towards a neighbouring Ca)", "isotope": "69Ga", "quadrupole_coupling_size_MHz": 17.5, "highest_NQR_line_MHz": 8.82}, "Sn": {"Vzz_1e21_V_per_m2": 13.8, "asymmetry": 0.71}}}, "ground_state": {"method": "r²SCAN", "program": "dft", "energy_above_hull_meV_per_atom": 106, "magnetic_order": "none"}, "notes_on_the_results": {"notes": ["By Löwdin's projections, Ga's p orbital along the axis of Vzz holds 0.68 electrons, and the two across it 0.55 each on average. These counts move charge from anions to cations, so they compare only between sites with like neighbours, and to about 0.03 electron. In our tests an imbalance of under 0.2 electron followed the gradient poorly.", "At Ca, In and Sn, a coarser mesh of k-points may change the gradient by up to a quarter, or by 0.04 × 10²¹ V/m² where it is small.", "Where the asymmetry is near 1, Vzz's sign and axis say little."]}, "run_times": {"this_property": ["r²SCAN single point with electric field gradients, 2 runs (10 atoms): 10 s (756 k-points) and 15 s (1,600 k-points) on 16 vCPUs (AMD EPYC).", "r²SCAN single point (10 atoms, 420 k-points): 45 s on 4 vCPUs (Intel Xeon).", "Together these used 9.7 vCPU-minutes."]}}